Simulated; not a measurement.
{"formula": "La2AgAl2", "space_group": "C2/m", "property": "Bader charges", "method": {"name": "r²SCAN, with Bader's analysis of the density", "program": "our DFT code", "known_error": "In our tests on over 100 crystals, our DFT code's and VASP's mean charges of an element differed by 0.01 e in the median, and by about 0.3 e at most, in perchlorates, where our DFT code's match a calculation with all the electrons."}, "notes": ["Sites are numbered by element in the order of the structure's list, and are given only where an element's atoms differ by 0.05 e or more.", "A Bader charge is not an oxidation state: in a salt it's usually smaller, and in an alloy it also counts how the atoms share the space.", "Our own script averages the atoms' charges, and gives any maximum of the density on a bond between two like atoms of a non-metal or metalloid to those atoms.", "Electrons between the atoms, as in an electride, count as an atom's unless the density has a maximum there."], "values": {"mean_charges_e": {"La": 1.14, "Ag": -1.5, "Al": -0.39}, "charges_of_unlike_sites_e": {"La1": 1.24, "La2": 1.05, "Al1": -0.18, "Al2": -0.61}, "mean_basin_volumes_Å3": {"La": 25.3, "Ag": 29.0, "Al": 23.2}}, "structure": {"cell": {"a": 12.028, "b": 4.816, "c": 9.467, "beta": 113.16}, "sites": [["La", "4i", 0.114, 0, 0.3945], ["La", "4i", 0.1469, 0, 0.0148], ["Ag", "4i", 0.2192, 0, 0.7315], ["Al", "4i", 0.4068, 0, 0.3437], ["Al", "4i", 0.4607, 0, 0.8454]], "relaxed_in": "r²SCAN", "starting_structure": "a calculated one from the Alexandria database"}, "ground_state": {"method": "r²SCAN", "program": "our DFT code", "energy_above_hull_meV_per_atom": 45, "magnetic_order": "none"}, "run_times": {"this_property": ["Our DFT code, r²SCAN single point with Bader charges (10 atoms, 400 k-points): 11 s on 16 vCPUs (AMD EPYC)."]}}